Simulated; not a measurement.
{"formula": "WMoTe2Se2", "space_group": "P3m1", "property": "electric field gradients and quadrupole couplings", "method": {"name": "r²SCAN+rVV10", "program": "dft", "known_error": "In our tests on 74 crystals, 83 quadrupole couplings of various elements lay typically 10% from the measured ones, and within 25% four times in five, though small ones can be far off."}, "notes": ["The gradients are for atoms at rest. Vzz is the tensor's principal value of largest size. A coupling is the size of eQVzz/h, for the isotope's tabulated quadrupole moment Q (Stone, IAEA, INDC(NDS)-0833, 2021). A site's number counts its element's sites in the structure's order.", "Spin–orbit coupling is left out, which can move the gradients at and beside W and Te. In our tests it moved some heavy elements' by next to nothing, and Bi's in Bi₂Se₃ by over half.", "We haven't compared a gradient at W1 and W2 with measurement, so the known error doesn't cover it.", "The remaining notes are on the crystal's structure and ground state.", "The ground state's two gaps alone don't show whether spin–orbit coupling has inverted the bands.", "With spin–orbit coupling a gap in r²SCAN+rVV10 is usually too narrow, unless the bands are inverted, so it needn't be nearer the real one than the gap without."], "caution": "The crystal's structure or ground state is in some doubt; see the notes after the results.", "structure": {"cell": {"a": 3.415, "c": 27.367}, "sites": [["W", "1a", 0, 0, 0], ["W", "1b", "1/3", "2/3", 0.2503], ["Mo", "1a", 0, 0, 0.4864], ["Mo", "1b", "1/3", "2/3", 0.7358], ["Te", "1a", 0, 0, 0.6685], ["Te", "1a", 0, 0, 0.8032], ["Te", "1b", "1/3", "2/3", 0.0676], ["Te", "1b", "1/3", "2/3", 0.9324], ["Se", "1a", 0, 0, 0.1909], ["Se", "1a", 0, 0, 0.3097], ["Se", "1b", "1/3", "2/3", 0.4272], ["Se", "1b", "1/3", "2/3", 0.5457]], "relaxed_in": "r²SCAN+rVV10", "starting_structure": "a calculated one from the Alexandria database"}, "values": {"sites": {"W1": {"Vzz_1e21_V_per_m2": -14.3, "asymmetry": 0.0}, "W2": {"Vzz_1e21_V_per_m2": -20.4, "asymmetry": 0.0}, "Mo1": {"Vzz_1e21_V_per_m2": -8.58, "asymmetry": 0.0, "Vzz_axis": "along c", "isotope": "95Mo", "quadrupole_coupling_size_MHz": 4.57, "highest_NQR_line_MHz": 1.37}, "Mo2": {"Vzz_1e21_V_per_m2": -4.5, "asymmetry": 0.0, "Vzz_axis": "along c", "isotope": "95Mo", "quadrupole_coupling_size_MHz": 2.39, "highest_NQR_line_MHz": 0.718}, "Te1": {"Vzz_1e21_V_per_m2": -19.5, "asymmetry": 0.0}, "Te2": {"Vzz_1e21_V_per_m2": -19.3, "asymmetry": 0.0}, "Te3": {"Vzz_1e21_V_per_m2": -15.4, "asymmetry": 0.0}, "Te4": {"Vzz_1e21_V_per_m2": -14.9, "asymmetry": 0.0}, "Se1": {"Vzz_1e21_V_per_m2": -10.1, "asymmetry": 0.0}, "Se2": {"Vzz_1e21_V_per_m2": -10.3, "asymmetry": 0.0}, "Se3": {"Vzz_1e21_V_per_m2": -11.4, "asymmetry": 0.0}, "Se4": {"Vzz_1e21_V_per_m2": -11.0, "asymmetry": 0.0}}}, "ground_state": {"method": "r²SCAN+rVV10", "program": "dft", "energy_above_hull_meV_per_atom": 53, "magnetic_order": "none"}, "notes_on_the_results": {"notes": ["By Löwdin's projections, Mo1's d orbitals hold 5.19 electrons, and dxy + dx²−y² − (dxz + dyz)/2 − dz² is −0.03, with z along the axis of Vzz; Mo2's d orbitals hold 5.51 electrons, and dxy + dx²−y² − (dxz + dyz)/2 − dz² is +0.05, with z along the axis of Vzz. These counts move charge from anions to cations, so they compare only between sites with like neighbours, and to about 0.03 electron. A positive imbalance makes Vzz more positive, but uneven p orbitals, which aren't counted, often outweigh it.", "The remaining notes are on the crystal's structure and ground state.", "Another structure of this formula, one from the Materials Project in space group P-3m1, lies 19 meV per atom below the crystal.", "In r²SCAN+rVV10, a gap as narrow as this crystal's is often half the real one, or less."]}, "run_times": {"this_property": ["r²SCAN+rVV10 single point with electric field gradients (12 atoms, 144 k-points): 50 s on 4 vCPUs (Intel Xeon).", "r²SCAN+rVV10 single point (12 atoms, 144 k-points): 59 s on 4 vCPUs (Intel Xeon).", "Together these used 7.3 vCPU-minutes."]}}